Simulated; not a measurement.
{"formula": "Yb5Pt3", "space_group": "P6_3/mcm", "property": "plasma frequency and Fermi velocity", "method": {"name": "r²SCAN", "program": "The DFT code and BoltzTraP2 26.3.1", "known_error": "In our tests on 28 metals, its plasma frequencies missed the measured ones by 13% in the median and were mostly too high, most of all in the magnets Fe and FeSn, at 1.7 and 2.6 times the measured."}, "notes": ["BoltzTraP2 interpolated the bands from 330 irreducible k-points. The sums over the Fermi surface are at 300 K, without spin–orbit coupling. The plasma frequency is Drude's, unscreened. All electrons are taken to have one mean free path λ, which isn't calculated. Correlations that make electrons heavier are left out.", "The remaining notes are on the crystal's structure and ground state.", "r²SCAN binds trivalent Yb too weakly, by about 0.6 eV for each Yb atom beyond its usual error, and divalent YbCl₂ by 0.4, in our tests against measurement. It also puts Yb's filled 4f levels too high, which narrows the gap of a compound of divalent Yb or closes it."], "caution": "The crystal's structure or ground state is in some doubt; see the notes after the results.", "values": {"plasma_frequency_eV": 1.68, "rms_fermi_velocity_1e5_m_per_s": 1.83, "resistivity_times_mean_free_path_1e-16_ohm_m2": 36.6, "lowest_plasma_frequency_eV": 1.42, "highest_plasma_frequency_eV": 2.1, "resistivity_times_mean_free_path_along_best_axis_1e-16_ohm_m2": 23.7, "resistivity_times_mean_free_path_along_worst_axis_1e-16_ohm_m2": 50.2}, "structure": {"cell": {"a": 8.37, "c": 6.214}, "sites": [["Yb", "4d", "1/3", "2/3", 0], ["Yb", "6g", 0.2631, 0, 0.25], ["Pt", "6g", 0.6131, 0, 0.25]], "relaxed_in": "r²SCAN", "starting_structure": "a calculated one from the Materials Project"}, "ground_state": {"method": "r²SCAN", "program": "dft", "energy_above_hull_meV_per_atom": 3, "magnetic_order": "none", "kind_of_order_is_decided_in_this_method": false}, "notes_on_the_results": {"notes": ["The plasma frequency is 1.42 eV in the ab plane and 2.10 along c, with a root mean square of 1.68. On their own k-mesh, these sums have 0.76 states per eV and atom at the Fermi level.", "The resistivity times λ is 50.2 × 10⁻¹⁶ Ω m² in the ab plane and 23.7 along c, with a harmonic mean of 36.6.", "The remaining notes are on the crystal's structure and ground state.", "Learned potentials relaxed some other structures of this formula and put them higher, and DFT didn't calculate them, so one may still be lower.", "The magnetic order is undecided, since the lowest states are too close to rank with confidence.", "Spin–orbit coupling takes the ground state's density of states at the Fermi level from 1.00 to 6.07 per eV per atom. So large a change may come from a sharp peak, and is then unreliable."]}, "run_times": {"this_property": ["r²SCAN single point with band energies, 7 runs (16 atoms, 175 k-points): from 16 s (bands at 35 k-points) to 48 s (bands at 330 k-points) on 16 vCPUs (AMD EPYC), summing to 4.0 min.", "BoltzTraP2, band interpolation and Boltzmann transport, 4 runs (16 atoms, 73 bands): from 8 s (128 irreducible k-points) to 20 s (330 irreducible k-points) on 4 vCPUs (AMD EPYC), summing to 49 s.", "Together these used 66 vCPU-minutes."]}}